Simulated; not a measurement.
{"formula": "La", "space_group": "P6_3/mmc", "property": "dilute substitutional solute", "of": {"solute": "Ca"}, "method": {"name": "r²SCAN supercell, relaxed in a fixed cell and corrected for its strain", "program": "dft", "known_error": "In pure non-magnetic metals, plain r²SCAN missed 22 measured heats of solution by 0.13 eV on average and up to 0.5, 32 changes of volume by 0.6 Å³ and up to 3.8, with transition metals' the worst, and 18 bindings with a vacancy by 0.07 eV and up to 0.2, and all three heats at saturation were 0.3 to 0.7 eV too high."}, "notes": ["Those differ slightly, which adds to the error of any difference between the runs, and can by itself fail a check.", "One atom of Ca took the place of one of La in a supercell of 48 atoms that repeats every 12.0 Å, and the atoms were relaxed in the fixed cell. Each of two unlike sites was calculated.", "An element's sites are numbered in the order in which the structure lists them."], "values": {"replaces": "La", "site": ["La", "2c", "1/3", "2/3", 0.25], "heat_of_solution_from_its_element_eV": 0.19, "heat_of_solution_at_saturation_eV": 0.19, "change_of_volume_Å3_per_solute_atom": 4.8, "strongest_binding_with_a_neighbouring_vacancy_eV": null}, "structure": {"cell": {"a": 3.782, "c": 12.036}, "sites": [["La", "2a", 0, 0, 0], ["La", "2c", "1/3", "2/3", 0.25]], "relaxed_in": "r²SCAN", "starting_structure": "a measured one from the Crystallography Open Database"}, "ground_state": {"method": "r²SCAN", "program": "dft", "energy_above_hull_meV_per_atom": 0, "magnetic_order": "none"}, "notes_on_the_results": {"notes": ["With a lone vacancy of La1, a check fails. One La lies 9.7 Å away, about as far as the supercell reaches, yet its bond to one La, which is 8.9 Å from the defect, goes from 3.78 to 3.51 Å. So the distortion may be that of the defect and its copies together, and a lone one's may differ. The crystal itself has a lower form, into which the defect lets it relax. With the atom put back, the supercell of 48 atoms relaxes to 5 meV per atom under the crystal, or 0.24 eV in all. There La has moved furthest, by 0.30 Å, and to within 0.1 Å the space group is P6_3/m. In a metal, so small a gain may come from the sampling of k-points. So any figure below for the binding energy is only as calculated, and doesn't count as a value.", "Its heat of solution on La2 is 0.19 eV, counted from fcc Ca (space group Fm-3m). The heat would be 0.22 eV on La1. None of the compounds of Ca that were calculated would form first, so the heat at saturation is the same. The higher the heat at saturation, the less dissolves.", "With the Ca on La2, relaxing moves the nearest atoms: 12 La by 0.04 Å outwards on average. The Ca stays on the site, and as nearest neighbours has 12 La at 3.78 to 3.81 Å. By the cell's stress and the host's bulk modulus, each atom of Ca would swell the crystal by 4.8 Å³, or 13% of a mean atom's volume. This state has no moments, and no run started with one on the solute.", "On La1 the Ca would change the volume by +6.5 Å³, and has 12 La at 3.78 to 3.85 Å.", "Its binding energy with a vacancy of La2 at 3.78 Å is −0.01 eV, which is too little to tell from none. There the Ca, which is on La2, moves 0.32 Å towards the empty site. With other neighbours it is −0.11 eV for La1 at 3.72 Å. Each is counted from the solute and the vacancy in cells of their own, with every cell corrected for its strain. A lone vacancy takes 1.43 eV on La2 and 1.52 eV on La1. No binding was calculated with the Ca on La1, where its heat is within 0.1 eV of the lowest.", "No site between the atoms was calculated. Each cell was relaxed again after the Ca, or a lone vacancy's neighbour, had been pushed 0.3 Å off its place, so that no symmetry could hold it. That lowered the cell's energy by 0.24 eV for the lone vacancy of La1 and 0.34 eV for the lone vacancy of La2, and the results above are for those forms. A lower form may still have been missed. Zero-point motion and the entropy of vibrations are left out."]}, "run_times": {"this_property": ["Choice of a supercell: 3 s on 16 vCPUs (Intel Xeon).", "r²SCAN single point, 3 runs (4 atoms, 1,500 k-points): 8 to 15 s each on 4 vCPUs (AMD EPYC), summing to 37 s.", "r²SCAN single point, 2 runs (47 atoms, 5×5×5 k-mesh): 2.0 to 3.0 min each on 16 vCPUs (AMD EPYC).", "r²SCAN relaxation in a fixed cell, 12 runs (12 k-points): from 23 s (48 atoms, 3 steps) to 4.7 min (47 atoms, 14 steps) on 16 vCPUs (AMD EPYC), summing to 27 min.", "r²SCAN single point, 6 runs (5×5×5 k-mesh): from 1.9 min to 6.7 min (both of those: 48 atoms) on 16 vCPUs (AMD EPYC), summing to 24 min.", "r²SCAN single point, 5 runs (5×5×5 k-mesh): from 52 min (48 atoms) to 69 min (47 atoms) on 16 vCPUs (AMD EPYC), summing to 4.8 h.", "r²SCAN relaxation in a fixed cell, 8 runs (12 k-points): from 34 s (48 atoms, 3 steps) to 6.5 min (47 atoms, 12 steps) on 16 vCPUs (AMD EPYC), summing to 26 min.", "Together these used 99 vCPU-hours.", "Its runs, timed or not, include those on the perfect crystal, but not any shared ones behind its elements' energies and its competing phases."]}}